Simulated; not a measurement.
{"formula": "YMgAu4Ga2", "space_group": "R-3m", "property": "Bader charges", "method": {"name": "r²SCAN, with Bader's analysis of the density", "program": "our DFT code", "known_error": "In our tests on over 100 crystals, our DFT code's and VASP's mean charges of an element differed by 0.01 e in the median, and by about 0.3 e at most, in perchlorates, where our DFT code's match a calculation with all the electrons."}, "notes": ["Sites are numbered by element in the order of the structure's list, and are given only where an element's atoms differ by 0.05 e or more.", "A Bader charge is not an oxidation state: in a salt it's usually smaller, and in an alloy it also counts how the atoms share the space.", "Our own script averages the atoms' charges, and gives any maximum of the density on a bond between two like atoms of a non-metal or metalloid to those atoms.", "Electrons between the atoms, as in an electride, count as an atom's unless the density has a maximum there.", "The values leave out spin–orbit coupling."], "values": {"mean_charges_e": {"Y": 1.84, "Mg": 1.64, "Au": -1.08, "Ga": 0.43}, "charges_of_unlike_sites_e": {"Au1": -0.97, "Au2": -1.2}, "mean_basin_volumes_Å3": {"Y": 15.1, "Mg": 5.3, "Au": 24.6, "Ga": 15.1}}, "structure": {"cell": {"a": 4.493, "c": 25.615}, "sites": [["Y", "3a", 0, 0, 0], ["Mg", "3b", 0, 0, 0.5], ["Au", "6c", 0, 0, 0.1323], ["Au", "6c", 0, 0, 0.3931], ["Ga", "6c", 0, 0, 0.247]], "relaxed_in": "r²SCAN", "starting_structure": "a calculated one from the Alexandria database"}, "ground_state": {"method": "r²SCAN", "program": "our DFT code", "energy_above_hull_meV_per_atom": 55, "magnetic_order": "none"}, "run_times": {"this_property": ["Our DFT code, r²SCAN single point with Bader charges (8 atoms, 722 k-points): 25 s on 4 vCPUs (AMD EPYC)."]}}